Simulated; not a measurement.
{"kind": "a ferroelectric domain wall in a random alloy", "material": "Al₀.₈₃₃Y₀.₁₆₇N", "phase": "wurtzite (P6₃mc), whose non-polar parent has flat hexagonal layers. That phase is assumed, and needn't be the stable one, nor switch in practice", "condition": "on its own relaxed lattice", "wall": "180° wall on (21-30), an IDB* with a kink every 2½ cells, whose step moves those kinks", "method": "Plane-wave PAW DFT at 0 K, with no applied field and no zero-point energy, in the DFT code, whose builds are named with the runs below. The main method is r²SCAN+rVV10, on whose forces the structures were relaxed. The periodic cell has 216 sites and two walls, and is 28 Å long. It holds one random arrangement (number 2), with the guests spread evenly over the planes, and its lattice is the single domain's, relaxed in the host's shape. The wall's energy is the mean of four walls, from two cells in which the domains have changed places, so that the alloy's local preference for either domain cancels. One wall was then put at four places, 1.1 Å apart, which climbing elastic bands join. The learned potential PET-MAD proposed starts and steps. It relaxed 6 shaken copies of each single domain, 11 of each place of the wall and several starting paths for each band, and DFT tried the lowest. A copy of a single domain in which a row had reversed wasn't counted, though in a rich alloy one can be lower. The values in r²SCAN, PBEsol, LDA and HSE06 are single points on the main method's structures, stretched as each one's lattice of the pure host is, which tend to agree better than separate relaxations would. In a rich alloy the pure host's stretch leaves the other methods under stress. The DFT code's energies are on a shifted 2×2×1 k-mesh, at a cutoff of 540 eV (510 in HSE06). Its search for lower electronic states was on for each of those points, which were closed shells, without spin. Each step reverses only two columns, so its barrier goes by the few cations in those, and no mean is given.", "numerical_checks": "One arrangement in a small cell is only a sample. Along one series of AlScN the wall's energy strayed from a smooth trend by up to about 20%. Barriers hold only for the cell that is named, since in AlN eight lone defects' effects on one changed by 100% of their mean size, on average, in a cell of twice the area.", "series": ["The 180° wall on (21-30), an IDB* with a kink every 2½ cells, whose step moves those kinks, in AlN alloyed with Y, in arrangement 2, changing the share of its Al that is replaced", "The 180° wall on (21-30), an IDB* with a kink every 2½ cells, whose step moves those kinks, in AlN with about 17% of its Al replaced, in arrangement 2, changing the guests"], "lab_check": "No measured barrier or binding energy was found, nor any directly measured wall energy, so those are unchecked. The main method met five of six marks on walls' structure and gap, which were set beforehand. At GaN's (10-10) wall one domain's Ga layers lie 7.5 pm along c from the other's N layers, against a measured 8 ± 1 (7% less), and the wall expands by 4.7 pm, against 0 ± 4, which is the miss (1.7% of the planes' spacing; Labat et al., doi:10.1021/acsnano.5b03857). That plane is lower than (11-20), as is seen. The gap there is unchanged within 0.4%, where luminescence suggests a fall of 0.55% (arXiv:1607.04036). That met its mark only barely, so small changes of a gap shouldn't be trusted. In GaN with 31% Sc, the steps between facing columns are 2% larger for the metals, and 15% smaller for N, than those imaged in a film that its authors modelled at that share (arXiv:2312.08645).", "wall_energy_mJ_per_m2": {"r²SCAN+rVV10": 221, "r²SCAN": 208, "PBEsol": 211, "LDA": 225, "HSE06": 205}, "agreement": "The methods agree on the sign of the wall's energy, and span 9% of the largest value.", "frame": "The wall lies in the xy plane, with the domain A above it and B below, and a step moves it upwards, so that B grows. From the non-polar parent, A's cations are shifted against its anions towards +x, and B's towards −x, and at a 90° wall both towards +z as well. A row is a line of atoms along x.", "steps": [{"band": 1, "cations_in_the_rows_that_reverse": {"Al": 3, "Y": 1}, "barrier_upwards_and_downwards_eV": {"r²SCAN+rVV10": [0.864, 0.863], "r²SCAN": [0.871, 0.873], "PBEsol": [0.786, 0.775], "LDA": [0.813, 0.801], "HSE06": [0.86, 0.861]}}, {"band": 2, "cations_in_the_rows_that_reverse": {"Y": 1, "Al": 3}, "barrier_upwards_and_downwards_eV": {"r²SCAN+rVV10": [0.415, 1.122], "r²SCAN": [0.426, 1.117], "PBEsol": [0.378, 1.02], "LDA": [0.387, 1.06], "HSE06": [0.418, 1.105]}}, {"band": 3, "cations_in_the_rows_that_reverse": {"Al": 4}, "barrier_upwards_and_downwards_eV": {"r²SCAN+rVV10": [1.34, 0.925], "r²SCAN": [1.325, 0.931], "PBEsol": [1.239, 0.847], "LDA": [1.285, 0.875], "HSE06": [1.327, 0.911]}}], "in_r²SCAN+rVV10": {"lattice_Å": {"a": 3.216, "c": 5.104}, "shift_between_the_domains_as_a_share_of_the_pure_host's": 1.006, "wall's_area_in_the_cell_Å2": 86.9, "pure_host's_wall_energy_mJ_per_m2": 292, "bonds_and_charges": {"about": "An ion's neighbours are the counter-ions within 1.27 times the mean of its three shortest bonds.", "in_a_single_domain": {"Al": {"ions_by_number_of_neighbours": {"4": 90}, "shortest_mean_longest_bond_Å": [1.824, 1.913, 2.067], "least_and_most_Bader_charge": [2.48, 2.5]}, "N": {"least_and_most_Bader_charge": [-2.5, -1.99]}, "Y": {"ions_by_number_of_neighbours": {"4": 18}, "shortest_mean_longest_bond_Å": [2.106, 2.198, 2.294], "least_and_most_Bader_charge": [1.94, 2.0]}}, "within_2.9_Å_of_the_walls": {"Al": {"ions_by_number_of_neighbours": {"4": 40}, "shortest_mean_longest_bond_Å": [1.81, 1.906, 2.066], "least_and_most_Bader_charge": [2.48, 2.5]}, "N": {"least_and_most_Bader_charge": [-2.51, -2.19]}, "Y": {"ions_by_number_of_neighbours": {"4": 8}, "shortest_mean_longest_bond_Å": [2.119, 2.196, 2.29], "least_and_most_Bader_charge": [1.95, 2.02]}}}}, "gap_on_the_k-mesh,_which_misses_Γ,_in_a_single_domain_and_with_the_walls_eV": {"r²SCAN+rVV10": [3.92, 3.99], "HSE06": [4.76, 4.81]}, "structure_in_r²SCAN+rVV10": {"about": "The atoms within 2.9 Å of the plane where the domains were joined, in Å.", "cell": [[10.209, 0.0, 0.0], [0.0, 8.51, 0.0], [-0.151, 3.117, 28.503]], "atoms": ["Y -0.309 2.476 -2.874", "Al 4.710 2.344 -2.754", "N 7.714 2.396 -2.792", "Al 2.103 4.294 -2.527", "N 0.234 4.566 -2.380", "Al 7.242 4.210 -2.461", "N 5.378 4.065 -2.397", "Al -0.439 7.835 -1.770", "N 2.895 8.031 -2.052", "Al 4.759 7.949 -1.806", "N 7.854 7.893 -1.751", "Al 2.221 1.188 -1.530", "N 0.353 0.955 -1.539", "Al 7.231 1.169 -1.457", "N 5.327 1.152 -1.405", "Al -0.465 5.051 -0.698", "N 2.806 4.657 -0.862", "Al 4.710 4.753 -0.827", "N 7.809 4.899 -0.798", "Y 2.313 6.715 -0.370", "N 0.027 6.781 -0.260", "Al 7.206 6.646 -0.424", "N 5.177 6.614 -0.418", "Y 0.081 1.759 0.455", "N 2.344 1.726 0.339", "Al 5.403 1.761 0.338", "N 7.465 1.818 0.388", "Al 2.861 3.494 0.606", "N -0.343 3.890 0.773", "Al 7.937 3.716 0.680", "N 4.763 3.454 0.469", "Al 0.209 7.285 1.594", "N 2.108 7.415 1.708", "Al 5.349 7.326 1.423", "N 7.268 7.239 1.380", "Al 2.852 0.617 1.803", "N -0.509 0.429 2.087", "Al 7.841 0.466 1.776", "N 4.761 0.581 1.644", "Al 0.390 4.339 2.456", "N 2.357 4.304 2.387", "Y 5.196 4.286 2.369", "N 7.391 4.393 2.310", "Al 7.946 6.100 2.794", "N 4.654 6.334 2.848"]}, "run_times": ["r²SCAN+rVV10 relaxation of the unit cell, with starts or steps proposed by the learned potential PET-MAD, and its Berry phases (4 atoms): 26 s on 8 vCPUs (AMD EPYC).", "r²SCAN+rVV10 relaxations and elastic bands of a clean wall in the DFT code, with starts or steps proposed by the learned potential PET-MAD (108 atoms): 710 s on 8 vCPUs (AMD EPYC).", "r²SCAN+rVV10 single points, with a search for lower electronic states (108 atoms): 142 s on 8 vCPUs (AMD EPYC).", "r²SCAN+rVV10 relaxations of the alloy's two single domains, in the DFT code, with starts or steps proposed by the learned potential PET-MAD (216 atoms): 499 s on 16 vCPUs (AMD EPYC).", "r²SCAN+rVV10 relaxations of the alloy with the wall at one place, in the DFT code, with starts or steps proposed by the learned potential PET-MAD, 5 runs (216 atoms): 172 to 374 s each on 16 vCPUs (AMD EPYC).", "r²SCAN+rVV10 elastic bands of one step of the wall, in the DFT code, with starts or steps proposed by the learned potential PET-MAD, 3 runs (216 atoms): 1,520 to 1,799 s each on 16 vCPUs (AMD EPYC).", "r²SCAN+rVV10 single points, with a search for lower electronic states (216 atoms): 1,237 s on 16 vCPUs (AMD EPYC).", "r²SCAN relaxation of the unit cell, with starts or steps proposed by the learned potential PET-MAD, and its Berry phases (4 atoms): 22 s on 8 vCPUs (AMD EPYC).", "r²SCAN single points, with a search for lower electronic states (216 atoms): 1,497 s on 16 vCPUs (AMD EPYC).", "PBEsol relaxation of the unit cell, with starts or steps proposed by the learned potential PET-MAD, and its Berry phases (4 atoms): 20 s on 8 vCPUs (AMD EPYC).", "PBEsol single points, with a search for lower electronic states (216 atoms): 345 s on 16 vCPUs (AMD EPYC).", "LDA relaxation of the unit cell, with starts or steps proposed by the learned potential PET-MAD, and its Berry phases (4 atoms): 17 s on 8 vCPUs (AMD EPYC).", "LDA single points, with a search for lower electronic states (216 atoms): 329 s on 16 vCPUs (AMD EPYC).", "HSE06 relaxation of the unit cell, with starts or steps proposed by the learned potential PET-MAD (4 atoms): 19 s on 8 vCPUs (AMD EPYC).", "HSE06 single points, with a search for lower electronic states (216 atoms): 131 s on one H200."]}